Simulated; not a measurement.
{"formula": "Co4GaGe3", "space_group": "R3", "property": "Bader charges", "method": {"name": "r²SCAN, with Bader's analysis of the density", "program": "our DFT code", "known_error": "In our tests on over 100 crystals, our DFT code's and VASP's mean charges of an element differed by 0.01 e in the median, and by about 0.3 e at most, in perchlorates, where our DFT code's match a calculation with all the electrons."}, "notes": ["A Bader charge is not an oxidation state: in a salt it's usually smaller, and in an alloy it also counts how the atoms share the space.", "Our own script averages the atoms' charges, and gives any maximum of the density on a bond between two like atoms of a non-metal or metalloid to those atoms.", "Electrons between the atoms, as in an electride, count as an atom's unless the density has a maximum there.", "The remaining notes are on the crystal's structure and ground state.", "r²SCAN puts the magnetic metals Cr, Fe and Co too low in energy beside many of their compounds, so one that has been made can seem unstable, most of all where that element is among its competing phases.", "r²SCAN can give a metal moments that are too large, or that the real one lacks, and can choose the wrong order."], "structure": {"cell": {"a": 6.487, "c": 8.068}, "sites": [["Co", "3a", 0, 0, 0], ["Co", "9b", 0.0124, 0.2566, 0.4792], ["Ga", "3a", 0, 0, 0.7016], ["Ge", "9b", 0.1021, 0.713, 0.913]], "relaxed_in": "r²SCAN", "starting_structure": "a calculated one from the Materials Project"}, "values": {"mean_charges_e": {"Co": -0.1, "Ga": 0.34, "Ge": 0.02}, "mean_basin_volumes_Å3": {"Co": 11.4, "Ga": 11.8, "Ge": 13.5}}, "ground_state": {"method": "r²SCAN", "program": "our DFT code", "energy_above_hull_meV_per_atom": 39, "magnetic_order": "ferromagnetic"}, "run_times": {"this_property": ["Our DFT code, r²SCAN single point with Bader charges (8 atoms, 896 k-points, spin-polarised): 56 s on 16 vCPUs (AMD EPYC)."]}}